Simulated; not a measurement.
{"formula": "C34H30O8", "space_group": "P-1", "property": "effective masses", "method": {"name": "r²SCAN+rVV10 without spin–orbit coupling or phonons, as the bare bands' conductivity masses, averaged over each edge's carriers at 300 K", "program": "The DFT code and BoltzTraP2 26.3.1"}, "notes": ["A carrier's mass is the harmonic mean over directions.", "The distance to the next band is the least at one k-point, among the states within 0.1 eV of the edge.", "Values are capped at 50 mₑ. A heavier mass is only rough, and the interpolation's noise can make it far too light.", "Coordinates of k are in the reciprocal axes of the conventional cell.", "The remaining notes are on the crystal's structure and ground state.", "In a crystal of molecules, the gap in r²SCAN+rVV10 was typically 35 to 45% narrower than by G₀W₀ in our tests."], "caution": "Some of these results are doubtful; see the notes after them.", "values": {"electron_mass_mₑ": 0.93, "electron_masses_by_direction_mₑ": {"at 18° from a": 0.33, "at 6° from c": 5.8, "at 2° from the normal to the ac plane": "over 50"}, "electron_density_of_states_mass_mₑ": 3.3, "effective_density_of_conduction_states_at_300_K_per_cm3": 1.5e+20, "conduction_bottom_at": "zone-boundary point k = (0.5, 0, 0)", "distance_to_the_next_conduction_band_eV": 0.35, "hole_mass_mₑ": 4.0, "hole_masses_by_direction_mₑ": {"along a": 1.4, "at 13° from the normal to the ab plane": "over 50", "normal to the ac plane": "over 50"}, "hole_density_of_states_mass_mₑ": 7.1, "effective_density_of_valence_states_at_300_K_per_cm3": 4.7e+20, "valence_top_at": "zone-boundary point k = (0.5, 0.5, 0)", "distance_to_the_next_valence_band_eV": 0.69}, "structure": {"cell": {"a": 8.979, "b": 9.502, "c": 9.79, "alpha": 69.82, "beta": 66.05, "gamma": 65.86}, "sites": [["C", "2i", 0.0088, 0.4289, 0.3466], ["C", "2i", 0.0185, 0.0372, 0.6481], ["C", "2i", 0.0953, 0.0456, 0.7551], ["C", "2i", 0.1387, 0.2518, -0.0045], ["C", "2i", 0.1429, 0.5571, 0.608], ["C", "2i", 0.1843, 0.4168, 0.2929], ["C", "2i", 0.2348, 0.5531, 0.2267], ["C", "2i", 0.3111, 0.2697, 0.3054], ["C", "2i", 0.3276, 0.1943, 0.9764], ["C", "2i", 0.3215, 0.5306, 0.5547], ["C", "2i", 0.3916, 0.6556, 0.4843], ["C", "2i", 0.3904, 0.9011, 0.7302], ["C", "2i", 0.4068, 0.5426, 0.1771], ["C", "2i", 0.4329, 0.3745, 0.5697], ["C", "2i", 0.4506, 0.6924, 0.1127], ["C", "2i", 0.4677, 0.6045, 0.8101], ["C", "2i", 0.4834, 0.2594, 0.253], ["H", "2i", 0.0006, 0.0581, 0.8673], ["H", "2i", 0.0317, 0.0624, 0.3055], ["H", "2i", 0.0863, 0.8544, 0.3684], ["H", "2i", 0.0643, 0.3197, 0.0851], ["H", "2i", 0.0947, 0.1503, 0.0268], ["H", "2i", 0.1139, 0.3263, 0.8888], ["H", "2i", 0.1149, 0.0235, 0.537], ["H", "2i", 0.1506, 0.1417, 0.7095], ["H", "2i", 0.1396, 0.6683, 0.2147], ["H", "2i", 0.2767, 0.1622, 0.3558], ["H", "2i", 0.3075, 0.7765, 0.4729], ["H", "2i", 0.3568, 0.1242, 0.0825], ["H", "2i", 0.3339, 0.6127, 0.8489], ["H", "2i", 0.4028, 0.1236, 0.8894], ["H", "2i", 0.3809, 0.2771, 0.6222], ["O", "2i", 0.2293, 0.8976, 0.7795], ["O", "2i", 0.3451, 0.8228, 0.0995], ["O", "2i", 0.3814, 0.3335, 0.927], ["O", "2i", 0.431, 0.0208, 0.6766]], "relaxed_in": "r²SCAN+rVV10", "starting_structure": "a measured one from the Crystallography Open Database"}, "ground_state": {"method": "r²SCAN+rVV10", "program": "dft", "energy_above_hull_meV_per_atom": 224, "magnetic_order": "none"}, "notes_on_the_results": {"notes": ["Electrons, whose edge lies at the zone-boundary point k = (0.5, 0, 0): 0.33 mₑ at 18° from a, 5.80 at 6° from c and 110 at 2° from the normal to the ac plane, with a harmonic mean of 0.93. Their density-of-states mass, with all bands and valleys, is 3.25 mₑ. At the edge's own wavevector, the next band lies 0.45 eV higher. Among the states within 0.1 eV of the edge, that vertical distance falls to about 0.35 eV.", "The valence band comes within 0.02 eV of its top at the zone-boundary point k = (0.5, 0, 0) too.", "Holes, whose edge lies at the zone-boundary point k = (0.5, 0.5, 0): 1.37 mₑ along a, 59 at 13° from the normal to the ab plane and 5700 normal to the ac plane, with a harmonic mean of 4.01. Their band comes within 0.02 eV of that edge at the zone-boundary point k = (0.5, 0, 0), where the gap counts as direct. Their density-of-states mass, with all bands and valleys, is 7.06 mₑ. At the edge's own wavevector, the next band lies 0.70 eV lower. Among the states within 0.1 eV of the edge, that vertical distance falls to about 0.69 eV."], "on_the_method": {"known_error": "We have no test on crystals of molecules or on bands as narrow as its holes', whose masses depend strongly on the functional, and whose real carriers often hop as small polarons."}}, "run_times": {"this_property": ["r²SCAN+rVV10 single point with band energies, 6 runs (72 atoms, 18 k-points): from 26 s (bands at 42 k-points) to 81 s (bands at 320 k-points) on 16 vCPUs, summing to 5.4 min.", "BoltzTraP2, band interpolation and Boltzmann transport (72 atoms, 3 bands, 822 irreducible k-points): 30 s on 4 vCPUs (AMD EPYC).", "Together these used 89 vCPU-minutes."]}}